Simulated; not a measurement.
{"formula": "Cr2TiS4", "space_group": "Cm", "property": "magnetic ordering temperature, exchange couplings and magnons", "method": {"name": "r²SCAN linear response, with a classical Monte Carlo", "program": "The DFT code and UppASD 6.0.2"}, "notes": ["These values belong to the calculated collinear order, which may well not be the real one, and another order would have others.", "The spins are turned slightly, with all the electrons free to relax, and the energy is mapped on E = −Σ J e·e over pairs of unit vectors, so a positive J favours parallel spins.", "The model leaves out anisotropy, which can hold a collinear order against a small gain.", "The Curie–Weiss temperature is much rougher than an ordering temperature, and can have the wrong sign where couplings compete.", "A coupling's neighbours are the number of such pairs that an atom of its first site has, on average.", "An element's sites are numbered as they come in the structure.", "The remaining notes are on the crystal's structure and ground state.", "r²SCAN can choose the wrong magnetic order, or give one to a crystal that really has none."], "caution": "Some of these results are doubtful; see the notes after them.", "values": {"neel_temperature_K": null, "mean_field_temperature_K": null, "curie_weiss_temperature_K": 95, "model_keeps_the_order": false, "magnon_bandwidth_meV": null, "mean_spins_with_what_they_induce_μB": {"Cr1": 2.77, "Cr2": 3.58, "Ti": 0.62}, "chief_couplings": [{"pair": "Cr1–Cr2", "distance_Å": 2.99, "neighbours": 1, "spins": "opposed", "J_meV": -4.3}, {"pair": "Cr1–Cr2", "distance_Å": 4.4, "neighbours": 2, "spins": "parallel", "J_meV": 10.4}, {"pair": "Cr1–Cr2", "distance_Å": 4.45, "neighbours": 2, "spins": "parallel", "J_meV": -6.8}, {"pair": "Cr2–Ti", "distance_Å": 3.0, "neighbours": 1, "spins": "opposed", "J_meV": -10.2}, {"pair": "Cr2–Ti", "distance_Å": 4.38, "neighbours": 2, "spins": "parallel", "J_meV": 20.5}, {"pair": "Cr2–Ti", "distance_Å": 4.46, "neighbours": 2, "spins": "parallel", "J_meV": 21.7}, {"pair": "Cr2–Ti", "distance_Å": 4.58, "neighbours": 2, "spins": "opposed", "J_meV": 5.6}, {"pair": "Cr1–Ti", "distance_Å": 3.28, "neighbours": 2, "spins": "opposed", "J_meV": -13.2}, {"pair": "Cr1–Cr1", "distance_Å": 3.46, "neighbours": 2, "spins": "parallel", "J_meV": 3.6}, {"pair": "Cr2–Cr2", "distance_Å": 3.46, "neighbours": 2, "spins": "parallel", "J_meV": 9.3}, {"pair": "Ti–Ti", "distance_Å": 3.46, "neighbours": 2, "spins": "parallel", "J_meV": 17.0}]}, "structure": {"cell": {"a": 12.851, "b": 3.465, "c": 5.984, "beta": 116.51}, "sites": [["Cr", "2a", 0, 0, 0], ["Cr", "2a", 0.26, 0, 0.2762], ["Ti", "2a", 0.5201, 0, 0.5558], ["S", "2a", 0.1367, 0, 0.8288], ["S", "2a", 0.3824, 0, 0.7342], ["S", "2a", 0.6244, 0, 0.2954], ["S", "2a", 0.892, 0, 0.2481]], "relaxed_in": "r²SCAN", "starting_structure": "a calculated one from the Materials Project"}, "ground_state": {"method": "r²SCAN", "program": "dft", "energy_above_hull_meV_per_atom": 21, "magnetic_order": "antiferromagnetic"}, "notes_on_the_results": {"notes": ["In this calculation it is an insulator, with a gap of 0.15 eV. That is judged on a k-mesh, between whose points so narrow a gap may close.", "All of one atom's couplings add up to: Cr1 +59.2, Cr2 +105, Ti +141 meV. In such a sum each counts as positive where it favours this order. The model fades them out between 7 and 14 Å, and each sum is of the faded ones, though the chief couplings are given whole. In the model, parallel spins lie 23 meV per spin above this order, with the structure held.", "Cooled in UppASD, the model ends in a spiral or canted state, 1.6 meV per spin below this order. That gain is 3.0% of the cooled state's energy. In that state the Cr1–Cr2 pairs at 4.40 Å that are parallel in this order have a mean cosine of +0.67, and the Cr1–Cr2 pairs at 4.45 Å that are parallel in this order have a mean cosine of −0.17.", "In a classical Monte Carlo (UppASD) the cooled state orders at 231 K, against 437 K in mean field. Since that state isn't the collinear order that was calculated, neither of its temperatures is given as a value. Couplings from small turns may not hold so far from the calculated order, so they suggest only that turning some spins would lower it.", "The response is on a k-mesh of 150 points, with a smearing of 0.05 eV. The DFT code warned that this smearing is too wide for a gap on that mesh, so the couplings may be far from those at 0 K.", "With the same couplings, quantum spins that all had one S would have mean-field and Curie–Weiss temperatures (S + 1)/S times as large as these classical ones. But the model's moments differ in size, and if the real spins do too, no such factor holds.", "For Cr, Mn, Fe and Ni, r²SCAN's couplings are usually too strong (judging by Alaei et al., arXiv:2504.15764). Classical spins order too low, which partly hides that in the temperature.", "The remaining notes are on the crystal's structure and ground state.", "Another structure of this formula, one from the Materials Project in space group C2/m, lies 10 meV per atom below the crystal.", "Calculated moments can open a gap as narrow as this crystal's in one that is really a metal, as r²SCAN's do in TaSe₂, though a real gap may also be wider."]}, "run_times": {"this_property": ["r²SCAN single point (14 atoms, 70 k-points, spin-polarised, light settings): 18 s on 4 vCPUs (AMD EPYC).", "r²SCAN single point with exchange couplings (14 atoms, 150 k-points, spin-polarised): 15 min on 16 vCPUs (Intel Xeon).", "UppASD, classical Heisenberg Monte Carlo temperature scan with the model's ground state (6 spins and 894 couplings per cell, supercells of some thousands of spins): 5.8 min on 2 vCPUs (AMD EPYC).", "Together these used 4.2 vCPU-hours."]}}